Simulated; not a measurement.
{"property": "core-level binding energies and their shifts (XPS)", "surface": "bare Ir(111)", "species": "benzotriazole (benzotriazole), adsorbed whole. 6 of its C are each bonded to 1 Ir of the surface; 2 of its N are each bonded to 1 Ir of the surface.", "structure_from": "r²SCAN+rVV10 in our DFT code relaxed it, after a search with a learned potential. It's the lowest structure found in which the adsorbate stays whole, and its reactions, which may lead lower, weren't searched for. In that functional it lies at -2.33 eV from the clean slab and the free adsorbate.", "series": ["Core levels after adsorption of aromatic rings on bare Ir(111), changing the ring", "Core levels after adsorption of benzotriazole on the close-packed faces of bare metals, changing the metal"], "slab": "The slab was cut from the bulk crystal, with 4 atomic layers. The lowest 2 are held at the bulk's places. Here its cell has 64 Ir, 6 C, 3 N and 5 H in all, on 1.02 nm², which makes 0.98 of the added species per nm².", "definition": "A binding energy is the energy that takes one electron out of that atom's core shell, with the other electrons relaxed and the nuclei held, as in the main line of an X-ray photoelectron spectrum (XPS). It counts from the Fermi level. For a shift from a gas, the clean face's work function is added. A shift is this line less the other, so that a positive one is a higher binding energy. Its initial-state part is the change in the depth of the shell's Kohn–Sham level without a hole, and its final-state part is the rest, which is negative where the hole is better screened. Satellites, multiplets and vibrations are left out.", "method": "Plane-wave PAW DFT in VASP 6.6.1, in r²SCAN, RPBE and PBEsol, all on that one structure, with a cutoff of 450 eV, real-space projectors, Gaussian smearing of 0.15 eV, a shifted 3×3 mesh, and the Coulomb kernel cut off across the vacuum. The PAW files are Ir, C, N_GW and H. Each energy is the difference of two self-consistent total energies, with and without the hole (ΔSCF). The hole is spherical and has no spin, and the rest of the core is frozen. The runs have no spin. The electron goes to the Fermi level. Our own classical correction, for a charge and its mirror image with the calculated dipole, takes out the repulsion of the hole's periodic images. Charges are Bader's, from critic2, and count the hole's own. They're only a rough guide to a shift, since a hole makes its atom's basin swell, and the border between two atoms of one element moves easily. So a species' gain of Bader electrons overstates what the hole draws from the slab, most of all where its atom is bonded to the surface. A bond here is a distance within about 0.4 Å of the sum of two covalent radii.", "scale": "The calculation gives only differences, so each functional is made to match one measured line of each element, which no shift depends on: N 1s at 405.52 eV in NH3 gas (as given by Jana and Herbert, 2023); C 1s at 290.84 eV in CH4 gas (as given by Wang and Chong, 2025); Ir 4f7/2 at 60.8 eV from the Fermi level in iridium (as given by the X-Ray Data Booklet).", "known_errors": "Our lab check was on faces of metals, clean and with atoms or small molecules. r²SCAN missed 19 measured shifts of the substrate's own top atoms by 0.07 eV on average, or 20% of their mean size (RPBE by 0.06 eV and PBEsol by 0.06 eV), and by 0.1 at most, and had the right sign in 15 of the 15 of 0.2 eV or more. It missed 34 binding energies by 0.20 eV on average, or 0.05% (RPBE by 0.26 eV and PBEsol by 0.27 eV), and by 0.7 at most. In a change of those from one species or surface to another it missed by 0.29 eV, or 23% of the changes' mean size. That met our own marks. It had no case like this one, with such a species on this sort of substrate, so these values' errors may be larger. On the molecules by which we chose the PAW files, r²SCAN's shifts differed on average from those of all-electron PySCF, whose whole core relaxes, by 0.04 eV for N (1%; 8 molecules; 0.02 eV in the final-state part alone) and 0.05 eV for C (1%; 10 molecules; 0.03 eV in the final-state part alone). No all-electron calculation has tested the frozen core of Ir. In tests on Al, Cu or Ru, a line moved by 0.02 eV on average and 0.07 at most with the holes twice as far apart, at the same coverage (6 holes, in PBEsol); by 0.01 eV on average and 0.02 at most with a finer k-mesh (6 holes, in PBEsol); by 0.04 eV on average and 0.14 at most with a cutoff of 600 eV and exact projectors (6 holes, in r²SCAN). At the top of a tall species the holes' distance moved one by 0.11 eV. No thicker slab of a metal was tested. No shift of a surface species from a free molecule was checked against measurements, and such a one also has the error of the face's vacuum level. The lines are for this coverage, and include the field of the species in the other cells. In three PBEsol tests outside metals, a quarter of the coverage moved a line by 0.14 to 0.37 eV, or 14 to 27% of the species' change to the vacuum level. A line also depends on its structure: bonds 0.02 Å shorter moved one molecule's Hf 4f by 0.22 eV.", "substrate": {"about": "Its own lines are of a hole in a supercell of 64 atoms of the bulk crystal, at the slab's calculated lattice. The scales' crystals have lattices of their own, so even a pure metal's line can differ a little from the one that sets its scale.", "binding_energy_eV": {"Ir 4f7/2": {"r²SCAN": 60.81, "RPBE": 60.81, "PBEsol": 60.81}}, "clean_face's_work_function_eV": {"r²SCAN": 5.56, "RPBE": 5.35, "PBEsol": 5.64}, "work_function_with_the_species_in_r²SCAN_eV": 4.41}, "lines": [{"line": "N 1s", "atom": "N1", "which_is": "N in benzotriazole, bonded to N and C, and to Ir of the surface", "atoms_like_it_with_itself": 1, "bond_lengths_ang": {"N": [1.37], "C": [1.39], "surface Ir": [2.15]}, "height_over_the_clean_face's_outermost_heavy_atom_ang": 2.0, "binding_energy_eV": {"r²SCAN": 398.68, "RPBE": 398.72, "PBEsol": 398.9}, "shifts": [{"from": "free benzotriazole's N bonded to N and C", "eV": {"r²SCAN": -0.94, "RPBE": -0.97, "PBEsol": -0.72}, "initial-state_part_in_r²SCAN_eV": 2.62, "final-state_part_in_r²SCAN_eV": -3.56}], "in_r²SCAN": {"bader_charge_without_and_with_the_hole_e": [-0.65, -0.81], "species'_gain_of_bader_electrons_with_the_hole": 0.91, "correction_for_the_hole's_images_already_included_eV": 0.0}}, {"line": "C 1s", "atom": "C2", "which_is": "C in benzotriazole, bonded to N and 2 C, and to Ir of the surface", "atoms_like_it_with_itself": 2, "bond_lengths_ang": {"N": [1.39], "C": [1.43, 1.46], "surface Ir": [2.27]}, "height_over_the_clean_face's_outermost_heavy_atom_ang": 2.0, "binding_energy_eV": {"r²SCAN": 285.29, "RPBE": 285.29, "PBEsol": 285.44}, "shifts": [{"from": "free benzotriazole's C bonded to N and 2 C (the one at 291.17 eV in r²SCAN, 1.38, 1.40 and 1.41 Å from its heavy neighbours)", "eV": {"RPBE": -0.4, "PBEsol": -0.2}, "initial-state_part_in_r²SCAN_eV": 2.6, "final-state_part_in_r²SCAN_eV": -2.92}], "in_r²SCAN": {"bader_charge_without_and_with_the_hole_e": [-0.8], "species'_gain_of_bader_electrons_with_the_hole": 0.92, "range_of_the_like_atoms'_initial-state_shifts_from_this_one_eV": [0.0, 0.22], "correction_for_the_hole's_images_already_included_eV": 0.0}}, {"line": "N 1s", "atom": "N3", "which_is": "N in benzotriazole, bonded to 2 N, and to Ir of the surface", "atoms_like_it_with_itself": 1, "bond_lengths_ang": {"N": [1.37, 1.4], "surface Ir": [2.17]}, "height_over_the_clean_face's_outermost_heavy_atom_ang": 2.1, "binding_energy_eV": {"r²SCAN": 399.22, "RPBE": 399.25, "PBEsol": 399.45}, "shifts": [{"from": "free benzotriazole's N bonded to 2 N", "eV": {"r²SCAN": -1.37, "RPBE": -1.39, "PBEsol": -1.13}, "initial-state_part_in_r²SCAN_eV": 1.99, "final-state_part_in_r²SCAN_eV": -3.36}], "in_r²SCAN": {"bader_charge_without_and_with_the_hole_e": [-0.17, -0.43], "species'_gain_of_bader_electrons_with_the_hole": 0.92, "correction_for_the_hole's_images_already_included_eV": 0.0}}, {"line": "C 1s", "atom": "C4", "which_is": "C in benzotriazole, bonded to H and 2 C, and to Ir of the surface", "atoms_like_it_with_itself": 4, "bond_lengths_ang": {"H": [1.09], "C": [1.43, 1.49], "surface Ir": [2.19]}, "height_over_the_clean_face's_outermost_heavy_atom_ang": 2.2, "binding_energy_eV": {"r²SCAN": 284.38, "RPBE": 284.41, "PBEsol": 284.5}, "shifts": [{"from": "free benzotriazole's C bonded to H and 2 C (the one at 290.48 eV in r²SCAN, 1.38 and 1.41 Å from its heavy neighbours)", "eV": {"RPBE": -0.61, "PBEsol": -0.42}, "initial-state_part_in_r²SCAN_eV": 2.14, "final-state_part_in_r²SCAN_eV": -2.68}], "in_r²SCAN": {"bader_charge_without_and_with_the_hole_e": [-0.13, -1.14], "species'_gain_of_bader_electrons_with_the_hole": 0.89, "range_of_the_like_atoms'_initial-state_shifts_from_this_one_eV": [-0.24, 0.05], "correction_for_the_hole's_images_already_included_eV": -0.01}}, {"line": "N 1s", "atom": "N5", "which_is": "N in benzotriazole, bonded to H, C and N", "atoms_like_it_with_itself": 1, "bond_lengths_ang": {"H": [1.02], "C": [1.39], "N": [1.4]}, "height_over_the_clean_face's_outermost_heavy_atom_ang": 2.6, "binding_energy_eV": {"r²SCAN": 399.56, "RPBE": 399.56, "PBEsol": 399.65}, "shifts": [{"from": "free benzotriazole's N bonded to H, C and N", "eV": {"r²SCAN": -1.8, "RPBE": -1.87, "PBEsol": -1.68}, "initial-state_part_in_r²SCAN_eV": 1.16, "final-state_part_in_r²SCAN_eV": -2.96}], "in_r²SCAN": {"bader_charge_without_and_with_the_hole_e": [-0.85, -0.97], "species'_gain_of_bader_electrons_with_the_hole": 0.83, "correction_for_the_hole's_images_already_included_eV": 0.0}}, {"line": "Ir 4f7/2", "atom": "Ir6", "which_is": "surface Ir bonded to 9 Ir, and to 2 C of the species", "atoms_like_it_with_itself": 2, "bond_lengths_ang": {"Ir": "2.62 to 2.79", "species C": [2.27, 2.29]}, "height_over_the_clean_face's_outermost_heavy_atom_ang": 0.0, "binding_energy_eV": {"r²SCAN": 60.49, "RPBE": 60.51, "PBEsol": 60.51}, "shifts": [{"from": "the substrate's own line", "eV": {"RPBE": -0.3, "PBEsol": -0.3}, "initial-state_part_in_r²SCAN_eV": -0.46, "final-state_part_in_r²SCAN_eV": 0.14}], "in_r²SCAN": {"bader_charge_without_and_with_the_hole_e": [0.02, -0.14], "range_of_the_like_atoms'_initial-state_shifts_from_this_one_eV": [0.0, 0.09], "correction_for_the_hole's_images_already_included_eV": 0.0}}, {"line": "Ir 4f7/2", "atom": "Ir7", "which_is": "surface Ir bonded to 9 Ir, and to C of the species", "atoms_like_it_with_itself": 2, "bond_lengths_ang": {"Ir": "2.69 to 2.79", "species C": [2.22]}, "height_over_the_clean_face's_outermost_heavy_atom_ang": 0.2, "binding_energy_eV": {"r²SCAN": 60.41, "RPBE": 60.41, "PBEsol": 60.42}, "shifts": [{"from": "the substrate's own line", "eV": {"r²SCAN": -0.4, "RPBE": -0.39, "PBEsol": -0.39}, "initial-state_part_in_r²SCAN_eV": -0.5, "final-state_part_in_r²SCAN_eV": 0.1}], "in_r²SCAN": {"bader_charge_without_and_with_the_hole_e": [0.04, -0.12], "range_of_the_like_atoms'_initial-state_shifts_from_this_one_eV": [0.0, 0.06], "correction_for_the_hole's_images_already_included_eV": 0.0}}, {"line": "Ir 4f7/2", "atom": "Ir8", "which_is": "surface Ir bonded to 9 Ir, and to N of the species", "atoms_like_it_with_itself": 2, "bond_lengths_ang": {"Ir": "2.67 to 2.77", "species N": [2.17]}, "height_over_the_clean_face's_outermost_heavy_atom_ang": 0.1, "binding_energy_eV": {"r²SCAN": 60.55, "RPBE": 60.55, "PBEsol": 60.57}, "shifts": [{"from": "the substrate's own line", "eV": {"r²SCAN": -0.26, "RPBE": -0.26, "PBEsol": -0.24}, "initial-state_part_in_r²SCAN_eV": -0.34, "final-state_part_in_r²SCAN_eV": 0.08}], "in_r²SCAN": {"bader_charge_without_and_with_the_hole_e": [0.11, -0.05], "correction_for_the_hole's_images_already_included_eV": 0.0}}], "agreement_of_the_functionals": {"shifts_whose_sign_they_agree_on": 8, "shifts_whose_sign_they_disagree_on": 0, "their_mean_span": "0.14 eV, or 19% of the shifts' mean size"}, "clean_face's_top_atoms'_binding_energies_in_r²SCAN_eV": ["Ir bonded to 9 Ir, 0.0 Å deep: 60.34", "Ir bonded to 12 Ir, 2.2 Å deep: 60.96"], "structure": {"about": "In Å, with z along the outward normal. The atoms with lines are numbered, and the rest of the species and the slab's nearest atoms follow.", "cell_ang": [[10.844, 0.0, 0.0], [-5.422, 9.391, 0.0], [0.0, 0.0, 20.0]], "atoms": ["N1 0.00 0.00 0.00", "C2 0.19 1.38 0.03", "N3 -1.35 -0.23 0.12", "C4 1.31 3.52 0.19", "N5 -1.92 0.98 0.55", "Ir6 -0.61 1.78 -2.05", "Ir7 -1.95 4.09 -1.85", "Ir8 -1.95 -0.61 -1.93", "C 0.03 4.18 0.22", "C -1.28 3.48 0.17", "C -1.08 2.02 0.17", "C 1.49 2.05 0.07", "H 2.16 4.08 0.57", "H 0.01 5.19 0.60", "H -2.03 3.86 0.86", "H -2.92 1.01 0.36", "H 2.22 1.61 0.74", "Ir 2.15 1.78 -1.94", "Ir 0.77 -0.64 -1.90", "Ir 0.81 4.17 -1.84", "Ir -3.36 1.78 -2.05", "Ir -1.93 2.55 -4.18", "Ir -0.59 0.20 -4.18", "Ir 0.78 2.56 -4.18", "Ir -3.30 -2.91 -2.02", "Ir -4.66 -0.59 -2.01", "Ir -4.66 4.11 -2.01", "Ir -3.28 0.19 -4.17", "Ir -3.29 6.45 -2.00", "Ir -0.58 -2.96 -2.02", "Ir -1.94 -2.15 -4.19", "Ir -3.27 4.89 -4.16", "Ir -0.59 6.50 -2.01", "Ir -0.59 4.88 -4.15", "Ir -1.90 -5.26 -2.03"]}, "run_times": ["the ground state of a slab in VASP, in PBEsol and then RPBE and then r²SCAN (78 atoms): 3,704 s on 16 vCPUs (AMD EPYC).", "a core hole of a slab in VASP, in PBEsol and then RPBE and then r²SCAN, 8 runs (78 atoms): 1,743 to 3,764 s each on 16 vCPUs (AMD EPYC)."]}